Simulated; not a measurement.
{"formula": "RbFeH4", "space_group": "C2/m", "property": "orbital make-up of the electronic states", "method": {"name": "r²SCAN, with Löwdin's projections of the states", "program": "our DFT code", "known_error": "In our tests on 61 crystals, our DFT code and VASP agreed within 0.05 eV on a centre and 1 point on a share nine times in ten, but another choice of orbitals often changes a share by 10 to 60% of itself, and typically moves a centre by 0.1 eV, or by 0.3 for an early metal's d and 0.7 for a metal's p."}, "notes": ["Our DFT code projects the states on free atoms' orbitals, made orthogonal by Löwdin's method, and our own script averages over energy, so counts and shares are approximate.", "A shell's centre is the mean energy of the middle 80% of its filled states, over all its element's atoms, and its marks are the means around their 10% and 90% points. Its count includes its share of the bonds, so a formally empty shell has one too.", "Energies are from the valence-band top, and states are counted down to −12 eV, or −17 for Rb 4p. A shell may have gaps between its marks, so its centre is a mean and needn't be a level. Weight in a distant band can pull a mark far out, and the centre too.", "The shares of the highest filled and the lowest empty state are means over any states that are degenerate with them. Those within 0.3 eV can differ, since a flatter band nearby can outweigh that state.", "The rest of the states lies in shells that aren't named, such as most elements' outer s, or in no orbital, as between the atoms. Most metals' empty p shells aren't projected on, so their neighbours' counts and shares take in part of that weight.", "These states are calculated without spin–orbit coupling, which would split Rb 4p.", "The remaining notes are on the crystal's structure and ground state.", "r²SCAN can choose the wrong magnetic order, or give one to a crystal that really has none.", "r²SCAN puts the magnetic metals Cr, Fe and Co too low in energy beside many of their compounds, so this crystal's energy above the hull may be too high."], "caution": "The crystal's structure or ground state is in some doubt; see the notes after the results.", "structure": {"cell": {"a": 11.172, "b": 6.056, "c": 4.543, "beta": 102.14}, "sites": [["Rb", "4i", 0.1783, 0, 0.1789], ["Fe", "4i", 0.4746, 0, 0.7275], ["H", "4g", 0, 0.3161, 0], ["H", "4i", 0.3419, 0, 0.7691], ["H", "8j", 0.0765, 0.3417, 0.5699]], "relaxed_in": "r²SCAN", "starting_structure": "a calculated one from the Alexandria database"}, "values": {"filled_shells": {"Rb 4p": {"electrons_per_atom": 6.0, "centre_eV": -12.34, "lower_mark_eV": -12.6, "upper_mark_eV": -12.1}, "Fe 3d": {"electrons_per_atom": 7.0, "centre_eV": -2.25, "lower_mark_eV": -5.2, "upper_mark_eV": -0.4}, "H 1s": {"electrons_per_atom": 1.2, "centre_eV": -4.94, "lower_mark_eV": -7.6, "upper_mark_eV": -3.1}}, "shares_within_0.3_eV_of_the_valence_band_top_percent": {"Fe 3d": 88, "H 1s": 6, "the rest": 5}, "shares_within_0.3_eV_of_the_conduction_band_bottom_percent": {"Fe 3d": 77, "H 1s": 16, "the rest": 7}, "shares_of_the_highest_filled_state_percent": {"Fe 3d": 95, "the rest": 5}, "shares_of_the_lowest_empty_state_percent": {"Fe 3d": 69, "H 1s": 20, "the rest": 11}}, "ground_state": {"method": "r²SCAN", "program": "our DFT code", "energy_above_hull_meV_per_atom": 72, "magnetic_order": "antiferromagnetic"}, "notes_on_the_results": {"notes": ["The highest energy at which Rb 4p holds most of the states is −12.07 eV, and the next band begins 2.75 eV above that.", "The remaining notes are on the crystal's structure and ground state.", "Another structure of this formula, one from Alexandria in space group P-1, lies 23 meV per atom below the crystal.", "Without a U, the gap in r²SCAN of a compound with moments on an open d shell can be several times too narrow."]}, "run_times": {"this_property": ["Our DFT code, r²SCAN single point with density of states (24 atoms, 105 k-points, 702-point k-mesh for the density of states, spin-polarised): 2.1 min on 16 vCPUs (Intel Xeon)."]}}